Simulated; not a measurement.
{"formula": "CdSnSb2", "space_group": "I-42d", "property": "optical response and colour of a metal", "method": {"name": "r²SCAN+rVV10", "program": "dft", "known_error": "In our tests on 21 metals, its reflectance near 633 nm missed the measured one by 4 percentage points in the median, but by 19 to 28 in copper, TiN and AuAl₂, and in an earlier test by 38 in VN."}, "notes": ["The spectrum is that of independent particles, without local fields or spin–orbit coupling. The free electrons' damping isn't calculated, but taken as 0.1 eV. The transitions between bands are smeared by 0.1 eV, and their lifetimes, which would smooth peaks and dips, are left out.", "A reflectance is a flat surface's at normal incidence, and the colour is that of its mirror reflection in daylight. They and ε are means over polarisations. The film is free-standing and has that mean ε, and the sunlight is AM1.5G. The sphere is far smaller than the wavelength, and a value for a range is a mean over photon energy. The dip is the lowest clear local minimum from 390 to 750 nm, and its place is only rough."], "caution": "Some of these results are doubtful; see the notes after them.", "values": {"unscreened_plasma_energy_of_free_electrons_eV": null, "polarisation_of_plasmon_and_onset": "none, as they are those of the mean ε", "lowest_plasmon_eV": null, "interband_onset_eV": null, "reflectance_percent": {"450 nm": 42, "550 nm": 38, "633 nm": 37, "650 nm": 39}, "permittivity_at_633_nm": {"ε1": 8.1, "ε2": 11}, "dip_in_reflectance": {"wavelength_nm": 600, "reflectance_percent": 36}, "interband_ε2": {"0.5 eV": 2.7, "0.75 eV": 3.2, "1 eV": 4.5, "1.25 eV": 10, "1.5 eV": 18, "2 eV": 10, "3 eV": 15, "5 eV": 8.2}, "colour_CIELAB": {"L*": 68, "a*": 1, "b*": -5, "C*": 5}, "sunlight_absorbed_by_an_opaque_piece_percent": 58, "daylight_through_a_10_nm_film_percent": 37, "width_of_hyperbolic_range_eV": 0.0, "absorption_of_a_small_sphere_in_water_um2_per_um3": {"400 to 700 nm": 9.6, "700 to 1350 nm": 3.1}, "mean_interband_ε2_from_800_to_2500_nm": 7.6}, "structure": {"cell": {"a": 6.531, "c": 12.904}, "sites": [["Cd", "4a", 0, 0, 0], ["Sn", "4b", 0, 0, 0.5], ["Sb", "8d", 0.2481, 0.25, 0.125]], "relaxed_in": "r²SCAN+rVV10", "starting_structure": "a calculated one from the Materials Project"}, "ground_state": {"method": "r²SCAN+rVV10", "program": "dft", "energy_above_hull_meV_per_atom": 0, "magnetic_order": "none"}, "notes_on_the_results": {"notes": ["In this method it is a semimetal, whose few free carriers depend on how the Fermi level is smeared. Their plasma energy comes out about 0.2 eV, which is too rough to count as a value, and the plasmon gets none either.", "Up to 8 eV, the mean ε₂ of the transitions between bands has local peaks of 18 at 1.6 eV and 18 at 3.6 eV. It is already over 1 at 0.3 eV, the lowest energy that is looked at, so no onset is given.", "At 633 nm, depending on the polarisation, it reflects 38% across c and 36% along c, a contrast of 2 points.", "The absorption of a small sphere of it in water has no strong, clear peak between 0.5 and 5 eV, but rises to 64 μm² per μm³ by 5 eV. The sphere's plasmon needs ε₁ near −3.5 and a small ε₂.", "From 3.51 eV to 3.89 eV, ε₁ is negative for one polarisation and positive for another. But to count as hyperbolic it has to be larger in size than ε₂ in both, and no such range is 0.05 eV wide. Within that stretch it comes nearest at 3.68 eV, where ε is 4.6 + 20i across c and −3.5 + 15i along c.", "The remaining notes are on the crystal's structure and ground state.", "The ground state's bands, in r²SCAN+rVV10, touch or overlap only slightly, and that functional can close a real gap."]}, "run_times": {"this_property": ["r²SCAN+rVV10 single point with independent-particle optics (8 atoms, 245 k-points, 74 empty bands): 44 min on 4 vCPUs (AMD EPYC)."]}}